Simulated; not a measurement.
{"formula": "Hf2PtAl3", "space_group": "P6_3/mmc", "property": "a calculation that gave no result", "of": {"calculation": "magnetocrystalline anisotropy", "settings": {"functional": "r2SCAN", "self-consistent": false}}, "method": {"name": "magnetocrystalline anisotropy, for the crystal as relaxed in r²SCAN", "program": "dft"}, "caution": "The crystal's structure or ground state is in some doubt; see the notes after the results.", "structure": {"cell": {"a": 5.272, "c": 8.36}, "sites": [["Hf", "4f", "1/3", "2/3", 0.0681], ["Pt", "2a", 0, 0, 0], ["Al", "6h", 0.8304, 0.6608, 0.25]], "relaxed_in": "r²SCAN", "starting_structure": "a calculated one from the Alexandria database"}, "ground_state": {"method": "r²SCAN", "program": "dft", "energy_above_hull_meV_per_atom": 8, "magnetic_order": "antiferromagnetic"}, "notes_on_the_results": {"notes": ["The anisotropy is not settled, since the spins' response to spin–orbit coupling could not be solved.", "The remaining notes are on the crystal's structure and ground state.", "The crystal lies 8 meV per atom above another structure of this formula, one from our own calculations in space group Ama2.", "DFT often gives a metal weak moments that the real one lacks, so this one's may not be real."]}, "run_times": {"this_calculation": ["r²SCAN single point with force-theorem magnetic anisotropy, stopped by an error, 2 runs (24 atoms, 108 k-points, spin-polarised): 2.0 to 4.8 min each on 16 vCPUs."]}}